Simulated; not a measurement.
{"formula": "Sr2MnGaS5", "space_group": "P1", "property": "effective masses", "method": {"name": "r²SCAN without spin–orbit coupling or phonons, as the bare bands' conductivity masses, averaged over each edge's carriers at 300 K", "program": "The DFT code and BoltzTraP2 26.3.1", "known_error": "We have no test on magnets or on bands as narrow as its holes', whose masses depend strongly on the functional, and whose real carriers often hop as small polarons."}, "notes": ["A carrier's mass is the harmonic mean over directions.", "The distance to the next band is the least at one k-point, among the states within 0.1 eV of the edge.", "The moments are held in their order, which a real crystal may have lost at 300 K. Another order, even of nearly the same energy, can halve or double a heavy mass.", "Values are capped at 50 mₑ. A heavier mass is only rough, and the interpolation's noise can make it far too light.", "The remaining notes are on the crystal's structure and ground state.", "r²SCAN can choose the wrong magnetic order, or give one to a crystal that really has none."], "caution": "Some of these results are doubtful; see the notes after them.", "structure": {"cell": {"a": 7.772, "b": 8.693, "c": 12.794, "alpha": 86.47, "beta": 74.02, "gamma": 77.09}, "sites": [["Sr", "1a", 0, 0, 0], ["Sr", "1a", 0.0524, 0.4945, 0.1356], ["Sr", "1a", 0.1853, 0.9628, 0.6355], ["Sr", "1a", 0.3855, 0.457, 0.5001], ["Sr", "1a", 0.4998, 0.0001, 0.0002], ["Sr", "1a", 0.5525, 0.4939, 0.1354], ["Sr", "1a", 0.6851, 0.963, 0.6355], ["Sr", "1a", 0.8857, 0.4571, 0.5], ["Mn", "1a", 0.2766, 0.3098, 0.7862], ["Mn", "1a", 0.3173, 0.1473, 0.2862], ["Mn", "1a", 0.7773, 0.3098, 0.7847], ["Mn", "1a", 0.818, 0.1473, 0.2846], ["Ga", "1a", 0.0793, 0.8579, 0.3828], ["Ga", "1a", 0.3944, 0.5993, 0.8828], ["Ga", "1a", 0.5797, 0.8578, 0.3828], ["Ga", "1a", 0.894, 0.5992, 0.8828], ["S", "1a", 0.0489, 0.7228, 0.5369], ["S", "1a", 0.1014, 0.3091, 0.6606], ["S", "1a", 0.1416, 0.148, 0.1606], ["S", "1a", 0.1913, 0.6098, 0.7763], ["S", "1a", 0.2332, 0.4205, 0.3119], ["S", "1a", 0.2962, 0.7345, 0.0369], ["S", "1a", 0.329, 0.0366, 0.8119], ["S", "1a", 0.3818, 0.8474, 0.2763], ["S", "1a", 0.3891, 0.3469, 0.9393], ["S", "1a", 0.4482, 0.1102, 0.4393], ["S", "1a", 0.5491, 0.7225, 0.5368], ["S", "1a", 0.6012, 0.3096, 0.6614], ["S", "1a", 0.6418, 0.1474, 0.1614], ["S", "1a", 0.6913, 0.6104, 0.776], ["S", "1a", 0.7331, 0.4203, 0.3117], ["S", "1a", 0.796, 0.7344, 0.0369], ["S", "1a", 0.829, 0.0368, 0.8117], ["S", "1a", 0.8822, 0.8466, 0.2761], ["S", "1a", 0.8885, 0.3465, 0.9387], ["S", "1a", 0.9474, 0.1106, 0.4387]], "relaxed_in": "r²SCAN", "starting_structure": "a calculated one from the Alexandria database"}, "values": {"electron_mass_mₑ": 2.5, "electron_masses_by_direction_mₑ": {"at 5° from b": 0.97, "at 9° from c": 6.3, "normal to the bc plane": "over 50"}, "electron_density_of_states_mass_mₑ": 3.0, "effective_density_of_conduction_states_at_300_K_per_cm3": 1.3e+20, "distance_to_the_next_conduction_band_of_its_spin_eV": 0.0, "hole_mass_mₑ": 14, "hole_masses_by_direction_mₑ": {"at 15° from the normal to the ab plane": 11, "at 19° from b": 14, "at 15° from the normal to the bc plane": 23}, "hole_density_of_states_mass_mₑ": 7.8, "effective_density_of_valence_states_at_300_K_per_cm3": 5.4e+20, "distance_to_the_next_valence_band_of_its_spin_eV": 0.01}, "ground_state": {"method": "r²SCAN", "program": "dft", "energy_above_hull_meV_per_atom": 53, "magnetic_order": "antiferromagnetic"}, "notes_on_the_results": {"notes": ["Electrons: 0.97 mₑ at 5° from b, 6.29 at 9° from c and 170 normal to the bc plane, with a harmonic mean of 2.51. Their density-of-states mass, with all bands and valleys, is 3.00 mₑ. At the edge's own wavevector, the next band of its spin lies 0.11 eV higher. Among the states within 0.1 eV of the edge, that vertical distance falls to zero.", "HSE06 puts a band edge in another valley, so the masses may differ from these.", "The gap of these bands, 0.68 eV, is well under HSE06's, 1.31, but HSE06 can overstate the gaps of such compounds, so either may be the nearer.", "The magnetic cell is twice as large as the crystal's primitive cell. That folds the bands, so the next band can be the same one, brought from another wavevector.", "The remaining notes are on the crystal's structure and ground state.", "The crystal's structure is within 0.1 Å of space group Cc.", "The crystal's relaxation began in space group Cmc2_1 with 18 atoms in the primitive cell, and didn't keep that symmetry.", "Against the structure on which the magnetic orders were first compared, the lowest one's relaxation strains the crystal by up to 2.1% and shifts atoms by up to 0.35 Å.", "Without a U, the gap in r²SCAN of a compound with moments on an open d shell can be several times too narrow."]}, "run_times": {"this_property": ["r²SCAN single point with band energies, 9 runs (72 atoms, 80 k-points, spin-polarised): from 7.6 min (bands at 1 k-point) to 30 min (bands at 160 k-points) on 16 vCPUs (AMD EPYC), summing to 2.7 h.", "BoltzTraP2, band interpolation and Boltzmann transport (72 atoms, 22 bands, 275 irreducible k-points): 5 s on 4 vCPUs (AMD EPYC).", "Together these used 44 vCPU-hours."]}}